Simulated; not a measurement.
{"formula": "Ba2VN3", "space_group": "Cmce", "property": "point defect", "of": {"defect": "K on Ba's site", "site": ["Ba", "8f", 0, 0.0558, 0.1456]}, "method": {"name": "HSE06 supercell at one k-point, with the atoms held where r²SCAN left them after a search in PBEsol, and corrected for its size", "program": "VASP 6.6.1, with our DFT code for the band gap and the permittivities, and pydefect 0.10.1 for the correction", "known_error": "Only two deep acceptors' levels were checked, which were 0.06 and 0.13 eV deeper than measured; it binds localised holes less deeply than our study in r²SCAN, by up to 2 eV in the widest gaps."}, "notes": ["Charges from +1 to −1 were calculated, in a supercell of 72 atoms whose images lie 10.6 Å apart. There, at one mean-value k-point, away from Γ, VASP relaxed eleven defect structures with PBEsol, and then, with r²SCAN, the best at each charge that the defect held. A relaxation stops, often at its first step in the second functional, once it is predicted to gain under 4 meV more in the first or 8 meV in the second, and that gain is counted. One that runs out of steps may have up to 50 meV left. The size correction (after Kumagai and Oba) uses a static permittivity of 18 to 26 by axis. Of two sites it is on the one that is lowest at a charge of −1, by 0.48 eV in PBEsol. Its other charges were started only there, and on another site its levels may differ.", "Only the nearest neighbours are listed, so longer bonds may be left out.", "The remaining notes are on the crystal's structure and ground state.", "The gap in r²SCAN is typically 20 to 30% too narrow, by our tests."], "caution": "Some of these results are doubtful; see the notes after them.", "structure": {"cell": {"a": 5.885, "b": 11.576, "c": 12.998}, "sites": [["Ba", "8f", 0, 0.0558, 0.1456], ["Ba", "8f", 0, 0.1411, 0.5775], ["V", "8f", 0, 0.245, 0.3321], ["N", "8e", 0.25, 0.277, 0.25], ["N", "8f", 0, 0.0961, 0.3658], ["N", "8f", 0, 0.1665, 0.9426]], "relaxed_in": "r²SCAN", "starting_structure": "a calculated one from the Materials Project"}, "values": {"host_band_gap_eV": 2.4, "stable_charges": [0, -1], "further_charges_may_be_stable": true, "transition_levels": [{"charges": "0/-1", "above_valence_band_eV": null, "below_conduction_band_eV": null}]}, "ground_state": {"method": "r²SCAN", "program": "our DFT code", "energy_above_hull_meV_per_atom": 0, "magnetic_order": "none"}, "notes_on_the_results": {"notes": ["VASP then ran HSE06 on two of the defect's structures and on the perfect cell, with the atoms held. Those are the states that were stable in r²SCAN or might become so, and the hybrid hasn't tested any other charge. The valence-band top is the perfect cell's highest level, moved by r²SCAN's step from its k-point to the true top, and the gap of 2.4 eV is HSE06's by our DFT code.", "A carrier is widely spread in the hybrid. In so small a cell its exchange with itself and the size correction then make its level too deep, so that isn't settled. In our tests such acceptors came out 0.15 to 0.35 eV deeper than measured.", "As the Fermi level rises through the gap, the defect's charge goes from 0 to −1. (0/−1) isn't settled, and came out 0.19 eV above the valence-band top and 2.21 eV below the conduction-band bottom. No positive state was found to be stable in the gap (but no starting structure put a second hole into the first one's distortion).", "Counting from the valence-band top, the study from r²SCAN's energies, in the same gap, has (0/−1) at 0.24 eV. That study's energy at a charge of 0 isn't plain r²SCAN's, whose self-interaction tends to spread a carrier. The trapped hole's energy is taken from its orbital, as calculated in the same structure without that carrier.", "At a charge of −1, it has 7 N at 2.89 to 3.25 Å and 1 V at 3.24 Å, where Ba had 7 N at 2.82 to 3.25 Å and 1 V at 3.27 Å. At a charge of 0, with one unpaired electron and 73% of the atoms' spin on two N and one V, it has 7 N at 2.88 to 3.21 Å and 1 V at 3.24 Å, where Ba had 7 N at 2.82 to 3.25 Å and 1 V at 3.27 Å.", "At a charge of 0 a carrier has a wide orbital, which in so small a cell gains up to 0.10 eV too much by exchange with itself, so it may be bound that much less.", "HSE06 often makes so wide a gap too narrow, by a few tenths of an eV or, in the widest, by over 2 eV, so levels may lie further from one edge or both than is given, and one just inside the true gap may be missed.", "The remaining notes are on the crystal's structure and ground state.", "Learned potentials relaxed some other structures of this formula and put them higher, and DFT didn't calculate them, so one may still be lower."]}, "run_times": {"this_property": ["Our DFT code, r²SCAN single point (24 atoms, 24 k-points): 13 s on 4 vCPUs (AMD EPYC).", "Our DFT code, HSE06 single point with band energies (24 atoms, 24 k-points, bands at 1 k-point): 3.1 min on 16 vCPUs (AMD EPYC).", "Our DFT code, r²SCAN single point with band energies (24 atoms, 75 k-points, bands at 4 k-points): 8 s on 16 vCPUs (AMD EPYC).", "Our DFT code, r²SCAN DFPT Γ-point phonons, permittivity and Born charges with their ground state (24 atoms, 48 k-points, further k-points of its own for the field's response): 1.9 min on 16 vCPUs (AMD EPYC).", "pydefect, finite-size charge corrections, 19 runs: 2 to 4 s each on 4 vCPUs, summing to 47 s.", "Its runs, timed or not, include those on the perfect crystal, and the semilocal search for the defect's structures."]}}